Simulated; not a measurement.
{"formula": "Sr3Co2RhO9", "space_group": "C2", "property": "altermagnetism and spin splitting", "method": {"name": "r²SCAN+U (U = 2.3 eV on Co)", "program": "dft", "known_error": "Its classing of a given order agreed with a second analysis for all 137 antiferromagnets in our tests, so it is as sure as the calculated order and structure."}, "notes": ["These values belong to the calculated collinear order, which may well not be the real one, and another order would have others.", "The remaining notes are on the crystal's structure and ground state.", "r²SCAN+U can choose the wrong magnetic order, or give one to a crystal that really has none.", "With a U, an order of the d orbitals can distort a crystal far more than it really does."], "caution": "The crystal's structure or ground state is in some doubt; see the notes after the results.", "structure": {"cell": {"a": 9.639, "b": 5.5, "c": 6.763, "beta": 90.83}, "sites": [["Sr", "2a", 0, 0, 0], ["Sr", "4c", 0.1657, 0.5013, 0.3299], ["Co", "4c", 0.1666, 0.5015, 0.8488], ["Rh", "2b", 0, 0.0045, 0.5], ["O", "2a", 0, 0.4865, 0], ["O", "4c", 0.0842, 0.7616, 0.6641], ["O", "4c", 0.088, 0.2583, 0.6585], ["O", "4c", 0.1587, 0.0027, 0.3333], ["O", "4c", 0.247, 0.2317, 0.0016]], "relaxed_in": "r²SCAN+U (U = 2.3 eV on Co)", "starting_structure": "a calculated one from the Alexandria database"}, "values": {"is_altermagnet": false, "largest_spin_moment_within_a_sphere_μB": 2.8}, "ground_state": {"method": "r²SCAN+U", "program": "dft", "energy_above_hull_meV_per_atom": 20, "magnetic_order": "antiferromagnetic", "kind_of_order_is_decided_in_this_method": false}, "notes_on_the_results": {"notes": ["In the calculated order, spins are opposed in all of the Co–Co pairs at 3.77 Å and in all at 3.83 Å. The real crystal's pattern can be another.", "It isn't an altermagnet, since a translation takes one spin's atoms to the other's, which makes the two spins' bands the same at every k-point. None of the orders that were searched is one.", "The remaining notes are on the crystal's structure and ground state.", "The crystal's relaxation began in space group P-3m1 with 15 atoms in the primitive cell, and didn't keep that symmetry.", "The crystal has moments on Rh, which has no U, and in our tests on such compounds so narrow a gap in r²SCAN+U was typically a seventh of HSE06's.", "The ground state leaves out spin–orbit coupling, which is strong on Rh, and can change or remove the moments, and with them the order and any gap."]}}